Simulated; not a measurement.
{"formula": "GaSe2", "space_group": "P-1", "property": "Seebeck coefficient against doping and temperature", "of": {"carriers": "electrons"}, "method": {"name": "Boltzmann equation at a constant relaxation time, on r²SCAN's bands with spin–orbit coupling and without rVV10", "program": "The DFT code and BoltzTraP2 26.3.1", "known_error": "In our tests on 18 doped crystals with gaps under 1 eV in r²SCAN, it missed 76 measured coefficients by 24 μV/K in the median, and nine in ten by under 100."}, "notes": ["BoltzTraP2 interpolated the bands from 643 k-points that symmetry leaves distinct, and misses further points near the edges by about 1 meV.", "Each mass is that of one parabolic band with as many electrons and the same conductivity or Seebeck coefficient. Those are of the electrons alone, and count the undoped crystal's own among them.", "The values without an axis are for grains of all orientations side by side. In so low a symmetry the axes are the conductivity's principal ones, which are found anew at each doping and temperature.", "While one sign of carrier conducts, the coefficient depends on how the relaxation time changes with energy, and not on its length. The second set of values has scattering in proportion to the density of states, which in doped crystals missed measurements by more, nearly always falling short, and sometimes had the wrong sign.", "Doping only moves the Fermi level in the static crystal's bands, which is crude at 10²¹ per cm³. Phonon drag and polarons are left out, and whether the crystal can be so doped or so heated isn't calculated."], "caution": "Some of these results are doubtful; see the notes after them.", "values": {"net_doping_per_cm3": [1e+18, 1e+19, 1e+20, 1e+21], "seebeck_coefficient_microvolt_per_K": {"300 K": [-377, -191, -70, -25], "600 K": [-484, -294, -140, -58], "900 K": [-397, -362, -198, -92]}, "seebeck_coefficient_with_scattering_by_density_of_states_microvolt_per_K": {"300 K": [-318, -137, -23, -8], "600 K": [-408, -216, -60, -9], "900 K": [-390, -271, -102, -15]}, "seebeck_coefficient_by_axis_microvolt_per_K": {"best conducting": {"300 K": [-380, -195, -76, -24], "600 K": [-493, -302, -148, -50], "900 K": [-408, -371, -204, -76]}, "second": {"300 K": [-373, -186, -58, -30], "600 K": [-467, -274, -110, -88], "900 K": [-388, -329, -160, -147]}, "third": {"300 K": [-363, -176, -57, -23], "600 K": [-468, -281, -151, -76], "900 K": [-333, -383, -245, -116]}}, "conductivity_over_relaxation_time_1e18_per_ohm_m_s": {"300 K": [0.088, 0.86, 7.4, 52], "600 K": [0.08, 0.78, 7.1, 51], "900 K": [0.18, 0.73, 6.6, 49]}, "conductivity_over_relaxation_time_by_axis_1e18_per_ohm_m_s": {"best conducting": {"300 K": [0.17, 1.6, 15, 120], "600 K": [0.16, 1.6, 15, 120], "900 K": [0.38, 1.5, 14, 110]}, "second": {"300 K": [0.073, 0.71, 5.5, 21], "600 K": [0.062, 0.6, 4.8, 22], "900 K": [0.12, 0.49, 4.0, 24]}, "third": {"300 K": [0.024, 0.23, 1.5, 12], "600 K": [0.019, 0.19, 1.5, 14], "900 K": [0.048, 0.18, 1.6, 15]}}, "undoped_seebeck_coefficient_microvolt_per_K": {"600 K": -491, "900 K": -360}, "undoped_seebeck_coefficient_with_scattering_by_density_of_states_microvolt_per_K": {"600 K": -614, "900 K": -410}, "undoped_seebeck_coefficient_by_axis_microvolt_per_K": {"best conducting": {"600 K": -508, "900 K": -372}, "second": {"600 K": -530, "900 K": -365}, "third": {"600 K": -270, "900 K": -256}}, "undoped_conductivity_over_relaxation_time_1e18_per_ohm_m_s": {"600 K": 0.0077, "900 K": 0.15}, "undoped_conductivity_over_relaxation_time_by_axis_1e18_per_ohm_m_s": {"best conducting": {"600 K": 0.015, "900 K": 0.3}, "second": {"600 K": 0.0057, "900 K": 0.097}, "third": {"600 K": 0.0022, "900 K": 0.041}}, "undoped_carriers_of_each_sign_per_cm3": {"600 K": 8.4e+16, "900 K": 1.8e+18}, "fermi_level_above_the_conduction_band_bottom_eV": {"300 K": [-0.05, 0.03, 0.17, 0.48], "600 K": [-0.16, -0.03, 0.14, 0.46], "900 K": [-0.23, -0.11, 0.1, 0.44]}, "conductivity_mass_in_electron_masses": {"300 K": [0.32, 0.33, 0.38, 0.54], "600 K": [0.35, 0.36, 0.4, 0.55], "900 K": [0.4, 0.4, 0.43, 0.57]}, "seebeck_mass_in_electron_masses": {"300 K": [0.4, 0.41, 0.52, 0.82], "600 K": [0.47, 0.48, 0.59, 0.99], "900 K": [0.58, 0.59, 0.68, 1.1]}, "highest_power_factor_over_relaxation_time_1e10_W_per_m_K2_s": {"300 K": 5.8, "600 K": 18, "900 K": 42}, "doping_at_that_power_factor_per_cm3": {"300 K": 4e+20, "600 K": 4e+20, "900 K": 1e+21}, "seebeck_coefficient_at_that_power_factor_microvolt_per_K": {"300 K": -48, "600 K": -85, "900 K": -92}, "with_a_coefficient_of_at_least_100_microvolt_per_K": {"highest_power_factor_over_relaxation_time_1e10_W_per_m_K2_s": {"300 K": 3.5, "600 K": 17, "900 K": 40}, "doping_at_that_power_factor_per_cm3": {"300 K": 4e+19, "600 K": 3e+20, "900 K": 8e+20}, "seebeck_coefficient_at_that_power_factor_microvolt_per_K": {"300 K": -101, "600 K": -101, "900 K": -100}}, "gap_of_these_bands_eV": 0.74}, "structure": {"cell": {"a": 3.851, "b": 5.271, "c": 7.83, "alpha": 100.43, "beta": 96.9, "gamma": 96.34}, "sites": [["Ga", "2i", 0.2134, 0.5027, 0.3329], ["Se", "2i", 0.1622, 0.6969, 0.0879], ["Se", "2i", 0.3184, 0.779, 0.6308]], "relaxed_in": "r²SCAN+rVV10", "starting_structure": "a calculated one from the Alexandria database"}, "ground_state": {"method": "r²SCAN+rVV10", "program": "dft", "energy_above_hull_meV_per_atom": 89, "magnetic_order": "none"}, "notes_on_the_results": {"notes": ["The undoped crystal's own electrons and holes change the coefficient by 10 μV/K or more up to 10¹⁸ per cm³ at 900 K, and the second set's often at heavier doping and lower temperature too. Those values hang on the gap, and on giving electrons and holes the same relaxation time. r²SCAN usually makes a gap too narrow. HSE06 gives these bands a gap of 1.34 eV.", "The bands have a gap of 0.74 eV, against a gap of 0.74 eV without spin–orbit coupling.", "Within 0.3 eV of their bottom, the conduction bands have minima at the zone-boundary point k = (0, 0.5, 0) (one valley) and at a point near k = (0.02, 0.17, 0.17) (2 valleys, 0.27 eV higher). Here k is in the reciprocal axes of the conventional cell. Valleys with a barrier of under 15 meV between them count as one.", "The undoped values hang on the gap, and the coefficient above all on the assumption that electrons and holes have the same relaxation time. At 600 K they hold only for a perfect crystal, since a real one's defects can outnumber so few carriers. At 300 K the gap is too wide for the sums to give them.", "The highest power factor is sought among the dopings of 10¹⁷ to 10²¹ per cm³ that give the coefficient the carriers' own sign, and leave the Fermi level within 0.5 eV of the gap. At 900 K it is still rising at one of those limits. At 300, 600 and 900 K its coefficient is under 100 μV/K in size, so the carriers' own conduction of heat would leave a poor thermoelectric.", "The remaining notes are on the crystal's structure and ground state.", "At its size, the gap in r²SCAN+rVV10 is typically 20 to 40% too narrow, by our tests, and can be under half the real one."]}, "run_times": {"this_property": ["r²SCAN single point, 2 runs (6 atoms): 8 s (72 k-points) and 10 s (240 k-points) on 4 vCPUs.", "r²SCAN single point with band energies (6 atoms, 162 k-points, bands at 414 k-points): 9 s on 16 vCPUs (AMD EPYC).", "r²SCAN single point with band energies, 3 runs (6 atoms, 162 k-points): from 12 s (bands at 39 k-points) to 13 s (bands at 15 k-points) on 4 vCPUs (AMD EPYC), summing to 38 s.", "r²SCAN+SOC single point with band energies, 3 runs (6 atoms, 140 k-points): from 35 s (bands at 122 k-points) to 63 s (bands at 260 k-points) on 16 vCPUs (Intel Xeon), summing to 2.5 min.", "BoltzTraP2, band interpolation and Boltzmann transport (6 atoms, 4 bands, 643 irreducible k-points): 10 s on 4 vCPUs (AMD EPYC).", "BoltzTraP2, band interpolation and search for valleys (6 atoms, 4 bands, 643 irreducible k-points): 8 s on 4 vCPUs (AMD EPYC).", "Together these used 47 vCPU-minutes."]}}